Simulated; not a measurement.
{"property": "core-level binding energies and their shifts (XPS)", "surface": "amorphous InGaZnO₄ with 6.9 OH per nm²", "species": "F2 (fluorine), after a reaction on the surface. It is split into F (bonded to the surface's Ga and Zn) and F (bonded to the surface's Ga). Within the adsorbate 1 F–F bond opened. Within the slab 2 Ga–O bonds opened and 1 Ga–O and 1 O–O bonds formed.", "structure_from": "r²SCAN+rVV10 in our DFT code relaxed it, after a search with a learned potential. That search was for the whole adsorbate and met this product on the way, so other products may lie lower, and the barrier to it wasn't calculated. In that functional it lies at -3.84 eV from the clean slab and the free adsorbate.", "series": ["Core levels of the products of the adsorption of fluorinating gases on amorphous InGaZnO₄ with 6.9 OH per nm², changing the gas", "Core levels of the products of the adsorption of F2 on hydroxylated amorphous oxides, changing the oxide"], "slab": "The slab was cut from a glass that the learned potential PET-MAD-S 1.6 quenched from the melt, and that r²SCAN+rVV10 relaxed to zero stress. Its lower part is held, and carries three split water molecules. That potential placed the water, and annealed the slab, and r²SCAN+rVV10 then chose among several forms. Here its cell has 55 O, 12 Zn, 12 In, 12 Ga, 14 H and 2 F in all, on 1.16 nm², which makes 0.86 of the added species per nm². This is one patch of 1.2 nm² of one glass, whose sites differ from each other and from other patches'. The clean face is metastable, as a rearranged form of a slab of 105 atoms lies about 0.4 eV lower in r²SCAN+rVV10.", "definition": "A binding energy is the energy that takes one electron out of that atom's core shell, with the other electrons relaxed and the nuclei held, as in the main line of an X-ray photoelectron spectrum (XPS). It counts from the clean face's vacuum level, with the substrate's own lines held where they are on the clean face, as spectra are aligned in practice. A measured spectrum counts from the sample's Fermi level, and so lies several eV lower, so it's the distances between the lines here, the substrate's included, that compare with one. A shift is this line less the other, so that a positive one is a higher binding energy. Its initial-state part is the change in the depth of the shell's Kohn–Sham level without a hole, and its final-state part is the rest, which is negative where the hole is better screened. Satellites, multiplets and vibrations are left out.", "method": "Plane-wave PAW DFT in VASP 6.6.1, in r²SCAN, HSE06 and PBEsol, all on that one structure, with a cutoff of 450 eV, real-space projectors, Gaussian smearing of 0.05 eV, the Γ point, and the Coulomb kernel cut off across the vacuum. The PAW files are O, Zn, In_d, Ga_d, H and F. Each energy is the difference of two self-consistent total energies, with and without the hole (ΔSCF). The hole is spherical and has no spin, and the rest of the core is frozen. The runs have no spin. The electron leaves the slab. Our own classical correction turns the thin slab, with a hole in every cell, into a thick solid with one hole. It treats the hole as a charge in a layered dielectric (after Komsa and Pasquarello, Phys. Rev. Lett. 110, 095505, 2013), whose permittivity is the slab's own answer to a field in r²SCAN. With a hole the bands' fillings are held, with few or no empty bands, so VASP's warnings of too few bands and of their order are expected. The energy is minimised until a step gains under 3 meV, or for at most 16 steps (twice, if those still gain over 30), in PBEsol from the ground state's orbitals, and then in each other functional from the last one's. That aims at the state which grows out of the ground state, though where the hole pulls an empty level down, electrons can drift into it. Charges are Bader's, from critic2, and count the hole's own. They're only a rough guide to a shift, since a hole makes its atom's basin swell, and the border between two atoms of one element moves easily. So a species' gain of Bader electrons overstates what the hole draws from the slab, most of all where its atom is bonded to the surface. A bond here is a distance within about 0.4 Å of the sum of two covalent radii.", "scale": "The calculation gives only differences, so each functional is made to match one measured line of each element, which no shift depends on: F 1s at 694.31 eV in HF gas (as given by Beach, 1985); Zn 2p3/2 at 1021.8 eV from the Fermi level in zinc (as given by the X-Ray Data Booklet), with HSE06 made to match r²SCAN on ZnMe2 gas instead; Ga 2p3/2 at 1116.4 eV from the Fermi level in gallium (as given by the X-Ray Data Booklet), with HSE06 made to match r²SCAN on GaMe3 gas instead; O 1s at 539.9 eV in H2O gas (as given by Ozaki et al., 2016); In 3d5/2 at 443.9 eV from the Fermi level in indium (as given by the X-Ray Data Booklet), with HSE06 made to match r²SCAN on InMe3 gas instead. ", "known_errors": "Our lab check was on OH, water and small molecules on oxides, half of them on TiO₂. r²SCAN missed 14 measured shifts between two lines of one element in one sample by 0.30 eV on average, or 11% of their mean size (HSE06 by 0.31 eV and PBEsol by 0.29 eV), and by 1.1 at most, and had the right sign in 14 of the 14 of 0.2 eV or more. It missed 4 distances between lines of unlike elements by 0.34 eV on average, or 0.16% (HSE06 by 0.26 eV and PBEsol by 0.53 eV), and by 0.5 at most. That met our own marks. It had no case like this one, with such a species on this sort of substrate, so these values' errors may be larger. The scale of Zn, Ga and In is set in a metallic crystal, and carries over to other materials less well. On such scales r²SCAN's binding energies of gases were off from measurements by -0.1 to +0.1 eV for Sn, -1.2 to -0.3 eV for Ti, -1.1 to -0.3 eV for Cr, +0.3 to +0.4 eV for Fe and +0.2 to +0.9 eV for Co (at most 0.3%), and no other element was tested. A distance between such a line and another element's has that error too, and shifts between like compounds should be surer. On the molecules by which we chose the PAW files, r²SCAN's shifts differed on average from those of all-electron PySCF, whose whole core relaxes, by 0.03 eV for F (3%; 8 molecules; 0.01 eV in the final-state part alone), 0.14 eV for Zn (6%; 3 molecules; 0.29 eV in the final-state part alone), 0.04 eV for Ga (2%; 4 molecules; 0.29 eV in the final-state part alone), 0.03 eV for O (2%; 8 molecules; 0.05 eV in the final-state part alone) and 0.04 eV for In (2%; 3 molecules; 0.08 eV in the final-state part alone). In tests on a few insulators and semiconductors, a line moved by 0.03 eV on average and 0.16 at most with the holes twice as far apart, at the same coverage (21 holes, in PBEsol); by 0.03 eV on average and 0.10 at most with a thicker slab (9 holes, in PBEsol); by 0.01 eV on average and 0.08 at most with a finer k-mesh (15 holes, in PBEsol); by 0.03 eV on average and 0.13 at most with a cutoff of 600 eV and exact projectors (9 holes, in r²SCAN). Between our thin slabs of one compound, the distance of the substrate's own lines from each other varies by up to about 0.4 eV (0.7 in SrTiO₃). No shift of a surface species from a free molecule was checked against measurements, and such a one also has the error of the face's vacuum level. The lines are for this coverage, and include the field of the species in the other cells. In three PBEsol tests outside metals, a quarter of the coverage moved a line by 0.14 to 0.37 eV, or 14 to 27% of the species' change to the vacuum level. A line also depends on its structure: bonds 0.02 Å shorter moved one molecule's Hf 4f by 0.22 eV.", "not_calculated": "The lines of 3 further sorts of atom in or beside the species.", "substrate": {"about": "Its own lines are of a hole on one atom near the clean slab's middle, which is only 5 Å under its outermost atoms, moved by their initial-state shifts to the mean of that element's atoms there.", "binding_energy_eV": {"In 3d5/2": {"r²SCAN": 448.97, "HSE06": 449.05, "PBEsol": 448.82}, "Ga 2p3/2": {"r²SCAN": 1121.72, "HSE06": 1121.84, "PBEsol": 1121.49}, "Zn 2p3/2": {"r²SCAN": 1025.85, "HSE06": 1025.97, "PBEsol": 1025.75}, "O 1s": {"r²SCAN": 534.55, "HSE06": 534.54, "PBEsol": 534.64}}, "standard_deviation_of_those_atoms'_levels_in_r²SCAN_eV": {"In": 0.35, "Ga": 0.36, "Zn": 0.21, "O": 0.43}, "electronic_permittivity_in_the_slab's_middle_in_r²SCAN": 4.0, "change_of_the_vacuum_level_from_the_clean_face's_in_r²SCAN_eV": 0.45}, "lines": [{"line": "F 1s", "atom": "F1", "which_is": "F, bonded to Ga and Zn of the surface", "atoms_like_it_with_itself": 1, "bond_lengths_ang": {"surface Ga": [1.97], "surface Zn": [2.09]}, "height_over_the_clean_face's_outermost_heavy_atom_ang": -0.2, "binding_energy_eV": {"r²SCAN": 688.66, "HSE06": 688.57, "PBEsol": 688.65}, "shifts": [{"from": "free F2's F bonded to F", "eV": {"r²SCAN": -8.09, "HSE06": -8.16, "PBEsol": -8.19}, "initial-state_part_in_r²SCAN_eV": -5.09, "final-state_part_in_r²SCAN_eV": -3.0}], "in_r²SCAN": {"bader_charge_without_and_with_the_hole_e": [-0.76, -0.02], "species'_gain_of_bader_electrons_with_the_hole": 0.25, "correction_for_the_hole's_images_already_included_eV": 2.73}}, {"line": "F 1s", "atom": "F2", "which_is": "F, bonded to Ga of the surface", "atoms_like_it_with_itself": 1, "bond_lengths_ang": {"surface Ga": [1.78]}, "hydrogen_bonds": ["accepted from O, 2.01 Å from the H"], "height_over_the_clean_face's_outermost_heavy_atom_ang": 0.4, "binding_energy_eV": {"r²SCAN": 688.86, "HSE06": 688.81, "PBEsol": 688.86}, "shifts": [{"from": "free F2's F bonded to F", "eV": {"r²SCAN": -7.89, "HSE06": -7.92, "PBEsol": -7.98}, "initial-state_part_in_r²SCAN_eV": -5.34, "final-state_part_in_r²SCAN_eV": -2.55}], "in_r²SCAN": {"bader_charge_without_and_with_the_hole_e": [-0.75, 0.02], "species'_gain_of_bader_electrons_with_the_hole": 0.24, "correction_for_the_hole's_images_already_included_eV": 2.84}}, {"line": "Zn 2p3/2", "atom": "Zn3", "which_is": "surface Zn bonded to 4 O, and to F of the species", "atoms_like_it_with_itself": 1, "bond_lengths_ang": {"O": [1.95, 2.0, 2.04, 2.1], "species F": [2.09]}, "height_over_the_clean_face's_outermost_heavy_atom_ang": -1.3, "binding_energy_eV": {"r²SCAN": 1026.19, "HSE06": 1026.33, "PBEsol": 1026.05}, "shifts": [{"from": "the substrate's own line", "eV": {"r²SCAN": 0.34, "HSE06": 0.36, "PBEsol": 0.3}, "initial-state_part_in_r²SCAN_eV": -0.23, "final-state_part_in_r²SCAN_eV": 0.57}], "in_r²SCAN": {"bader_charge_without_and_with_the_hole_e": [1.38, 1.98], "correction_for_the_hole's_images_already_included_eV": 2.6}}, {"line": "Ga 2p3/2", "atom": "Ga4", "which_is": "surface Ga bonded to 3 O, and to F of the species", "atoms_like_it_with_itself": 1, "bond_lengths_ang": {"O": [1.87, 1.87, 1.89], "species F": [1.78]}, "height_over_the_clean_face's_outermost_heavy_atom_ang": -1.3, "binding_energy_eV": {"r²SCAN": 1122.51, "HSE06": 1122.67, "PBEsol": 1122.26}, "shifts": [{"from": "the substrate's own line", "eV": {"r²SCAN": 0.79, "HSE06": 0.83, "PBEsol": 0.77}, "initial-state_part_in_r²SCAN_eV": 0.17, "final-state_part_in_r²SCAN_eV": 0.62}], "in_r²SCAN": {"bader_charge_without_and_with_the_hole_e": [1.96, 2.36], "correction_for_the_hole's_images_already_included_eV": 2.62}}, {"line": "O 1s", "atom": "O5", "which_is": "surface O bonded to H and 2 Ga", "atoms_like_it_with_itself": 1, "bond_lengths_ang": {"H": [0.97], "Ga": [1.89, 2.26]}, "height_over_the_clean_face's_outermost_heavy_atom_ang": -1.8, "binding_energy_eV": {"r²SCAN": 536.21, "HSE06": 536.22, "PBEsol": 536.16}, "shifts": [{"from": "the substrate's own line", "eV": {"r²SCAN": 1.66, "HSE06": 1.69, "PBEsol": 1.51}, "initial-state_part_in_r²SCAN_eV": 0.47, "final-state_part_in_r²SCAN_eV": 1.19}], "in_r²SCAN": {"bader_charge_without_and_with_the_hole_e": [-1.27, -0.83], "correction_for_the_hole's_images_already_included_eV": 2.55}}, {"line": "Ga 2p3/2", "atom": "Ga6", "which_is": "surface Ga bonded to 4 O, and to F of the species", "atoms_like_it_with_itself": 1, "bond_lengths_ang": {"O": [1.88, 1.9, 1.9, 1.93], "species F": [1.97]}, "height_over_the_clean_face's_outermost_heavy_atom_ang": -1.5, "binding_energy_eV": {"r²SCAN": 1122.6, "HSE06": 1122.78, "PBEsol": 1122.34}, "shifts": [{"from": "the substrate's own line", "eV": {"r²SCAN": 0.88, "HSE06": 0.94, "PBEsol": 0.85}, "initial-state_part_in_r²SCAN_eV": 0.36, "final-state_part_in_r²SCAN_eV": 0.52}], "in_r²SCAN": {"bader_charge_without_and_with_the_hole_e": [1.97, 2.36], "correction_for_the_hole's_images_already_included_eV": 2.59}}], "agreement_of_the_functionals": {"shifts_whose_sign_they_agree_on": 6, "shifts_whose_sign_they_disagree_on": 0, "their_mean_span": "0.10 eV, or 3% of the shifts' mean size"}, "clean_face's_top_atoms'_binding_energies_in_r²SCAN_eV": ["O bonded to H, Ga and In, 2.7 Å deep: 535.99", "O bonded to H, Ga and In, 0.3 Å deep: 537.20", "Ga bonded to 4 O, 2.0 Å deep: 1121.90", "Ga bonded to 4 O, 2.5 Å deep: 1122.23", "Zn bonded to 4 O, 1.8 Å deep: 1026.25", "O bonded to H and Ga, 0.0 Å deep: 536.09", "O bonded to H and Ga, 0.4 Å deep: 536.46", "O bonded to H and 2 Zn, 1.8 Å deep: 536.45", "O bonded to H, In and Zn, 0.5 Å deep: 535.83", "Ga bonded to 5 O, 1.8 Å deep: 1122.26"], "structure": {"about": "In Å, with z along the outward normal. The atoms with lines are numbered, and the rest of the species and the slab's nearest atoms follow.", "cell_ang": [[10.829, 0.0, 0.0], [0.318, 10.751, 0.0], [0.0, 0.0, 23.0]], "atoms": ["F1 0.00 0.00 0.00", "F2 -2.77 0.07 0.52", "Zn3 0.01 1.73 -1.17", "Ga4 -2.41 -0.37 -1.17", "O5 -4.09 -1.09 -1.65", "Ga6 0.76 -1.24 -1.33", "H -4.46 -0.54 -2.35", "O -1.78 1.20 -1.98", "O -1.09 -1.62 -1.58", "O 1.47 0.46 -1.68", "O 1.57 -2.35 -0.02", "O 1.86 -2.15 -2.64", "O -0.37 3.30 -0.08", "H -3.68 1.85 0.28", "O 0.79 3.16 -2.51", "Ga -5.06 -2.94 -2.51", "H 1.06 -2.53 0.78", "H -1.09 3.24 0.55", "H -6.13 -2.33 -0.44", "O -5.70 -1.75 -3.76", "O -3.32 -3.66 -2.34", "Zn -0.45 4.55 -1.58", "O 2.34 0.66 -2.81", "O -2.76 -0.67 -4.18", "O -3.88 2.66 -0.20", "O -6.26 -3.07 -1.05", "In 2.55 -3.77 -1.27", "Ga -2.96 2.67 -1.74", "Ga -1.57 -3.19 -2.38", "H 3.04 1.24 -2.35"]}, "run_times": ["the ground state of a slab in VASP, in PBEsol and then r²SCAN and then HSE06, with its answer to a field (107 atoms): 1,431 s on 16 vCPUs (AMD EPYC).", "a core hole of a slab in VASP, in PBEsol and then r²SCAN and then HSE06, 6 runs (107 atoms): 660 to 1,503 s each on 16 vCPUs (AMD EPYC, Intel Xeon)."]}